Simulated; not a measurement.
{"formula": "CsCrBr3", "space_group": "C2/c", "property": "magnetocrystalline anisotropy and orbital moments", "method": {"name": "r²SCAN with spin–orbit coupling, in the projected form, by second variation, without the spins' canting", "program": "dft", "known_error": "Our tests hardly cover such a crystal, and so don't give its error. r²SCAN has no unique form for spins that can tilt. On 60 random magnets with small cells, in the DFT code but with older PAW data and coarser k-meshes, the spin–orbit part in its multicollinear form, which we trust less, differed from the projected form's by a median of 21%, and had the other sign for 6."}, "notes": ["These values belong to the calculated collinear order, which may well not be the real one, and another order would have others.", "An element's sites are numbered as they come in the structure.", "The remaining notes are on the crystal's structure and ground state.", "In our tests on five chlorides and bromides, the gap in r²SCAN with a U was up to 1.5 eV too narrow.", "r²SCAN+U+rVV10 can choose the wrong magnetic order, or give one to a crystal that really has none.", "With a U, an order of the d orbitals can distort a crystal far more than it really does."], "caution": "Some of these results are doubtful; see the notes after them.", "values": {"anisotropy_constant_MJ_per_m3": 0.18, "anisotropy_energy_meV_per_magnetic_atom": 0.18, "easy_axis": "[3 0 −1]", "hard_axis": "b", "direction_is_clear_of_the_known_error": null, "orbital_moments_μB": {"spins along [3 0 −1]": {"Cr": 0.0, "Br2": 0.002}, "spins along [0.27 0 1]": {"Cr": 0.004, "Br2": 0.001}}}, "structure": {"cell": {"a": 7.595, "b": 12.89, "c": 6.448, "beta": 92.05}, "sites": [["Cs", "4e", 0, 0.3364, 0.25], ["Cr", "4a", 0, 0, 0], ["Br", "4e", 0, 0.8428, 0.25], ["Br", "8f", 0.2474, 0.0852, 0.2187]], "relaxed_in": "r²SCAN+U+rVV10 (U = 1 eV on Cr)", "starting_structure": "a measured one from the Crystallography Open Database"}, "ground_state": {"method": "r²SCAN+U+rVV10", "program": "dft", "energy_above_hull_meV_per_atom": 0, "magnetic_order": "antiferromagnetic"}, "notes_on_the_results": {"notes": ["In the calculated order, spins are opposed in all of the Cr–Cr pairs at 3.22 Å. The real crystal's pattern can be another.", "These values may be far off, even in sign, since it is an insulator whose Cr has 4 of one spin's d orbitals, and none of the other's, over 80% full.", "Spin–orbit coupling is added to the collinear state by second variation. In r²SCAN the spin moments within atomic spheres are Cr ±3.52, Br2 ±0.04 μB. This calculation leaves out the U, so its moments and gap differ from the ground state's. Without spin–orbit coupling, and on a rough k-mesh, the gap is about 0.9 eV.", "The easiest direction comes out as [3 0 −1]. Spins along [0.27 0 1] cost 0.176 meV per magnetic atom more, and along b, the hardest, 0.200. The barrier between the first two is K = 0.179 MJ/m³. In our tests on insulators semilocal functionals have missed by as much as this K, so which direction is easiest is in some doubt.", "In meV per magnetic atom, the energy along [0.27 0 1] less that along [3 0 −1] is made of +0.120 from spin–orbit coupling in second variation and +0.056 from the dipolar fields between the atoms (without a sample's shape). Half the change in each element's spin–orbit energy is Cs +0.000, Cr +0.140, Br −0.020. That splits what two elements cause together equally between them, and would add up to the first part if second order were exact.", "Orbital moments are means over a site's atoms, projected on orthogonalised (Löwdin) atomic orbitals, in second variation, and positive where parallel to the atom's spin.", "The dipolar part is summed over the spin density of the run without spin–orbit coupling. It leaves out each atom's field on itself, taking an atom to be all the points that lie nearest to it. With touching spheres as the atoms, it would be +0.059 meV per magnetic atom, in place of +0.056.", "In its projected form, r²SCAN sees the spin density only along the direction that is being tested, so a tilt of the spins away from that direction has no exchange field. Symmetry lets the spins cant when they lie along some of these directions. The projected form leaves out the energy of that canting, which can exceed the whole anisotropy, and reverse its sign. Second variation in the multicollinear form, which includes canting but can also give an ion a false anisotropy, above all one of spin ½, would make the whole energy along [0.27 0 1] less that along [3 0 −1] +0.183 meV per magnetic atom, in place of +0.176.", "The finest k-mesh has 512 points, with a smearing of 0.05 eV. The directions are compared by their free energies at that smearing. The PAW data and the cutoff, of 528 eV, are the defaults of the DFT code.", "The anisotropy is for 0 K, and includes the dipolar energy. We haven't tested the orbital moments against measurements. The anisotropy belongs to the distorted crystal, and can be quite different in space group P6_3mc, with which the relaxation began.", "The remaining notes are on the crystal's structure and ground state.", "The crystal's relaxation began in space group P6_3mc with 10 atoms in the primitive cell, and didn't keep that symmetry."]}, "run_times": {"this_property": ["r²SCAN single point, 2 runs (10 atoms, spin-polarised): 36 s (36 k-points) and 64 s (64 k-points) on 4 vCPUs (Intel Xeon).", "NumPy and SciPy, dipolar sum over the spin density: 11 s on 4 vCPUs (Intel Xeon).", "r²SCAN single point with force-theorem magnetic anisotropy, continued from the converged state, 3 runs (10 atoms, 64 k-points, spin-polarised): from 2.4 min to 8.8 min (512-point k-mesh for the non-self-consistent bands) on 4 vCPUs (Intel Xeon), summing to 19 min.", "Together these used 83 vCPU-minutes."]}}